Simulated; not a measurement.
{"material": "amorphous Ge₃₉Sb₁₀Te₅₁", "family": "selector and phase-change alloys", "design": {"base": "Te", "second": "Ge", "second_percent": 39, "third": "Sb", "third_percent": 10, "fourth": null, "fourth_percent": 0}, "nominal_atomic_percent": {"Ge": 39.0, "Sb": 10.0, "Te": 51.0}, "method": "A learned potential (a NEP) cooled 6 melts of about 100 atoms (starting temperature 1200 K) at 0.7 to 2.1 K/ps, under 0.3 GPa, and another, PET-MAD, annealed them. r²SCAN+rVV10 then relaxed each glass's atoms and volume at 0 K. The melts were cooled under a load, which was chosen to bring six trial glasses near their measured densities. So fast a quench leaves more disorder than a real glass has, and the composition may really crystallise or unmix. The cells were relaxed in r²SCAN+rVV10 at one k-point, without spin, first by VASP and then more tightly by our DFT code, which moved a cell's atoms by up to 0.67 Å. The density, the neighbours, the spectrum and HSE06's levels are our DFT code's, of the cells as it left them. The moduli, the formation energy and any dielectric constant are VASP's, of the cells as VASP had left them. A cell counts as relaxed if no force is over 0.15 eV/Å. A learned potential proposes how the ions follow a strain or a field, and directions in which it slides are pinned. That can leave one cell's modulus a fifth too high. The moduli are Voigt's averages, an upper bound. Neighbours are counted within 0.4 Å of the sum of their covalent radii but not across four-membered rings, and their means are over the atoms. The mean bond length averages each kind of bond's median. The formation energy is from the elements' crystals and molecules, whose runs had their own cutoff and k-meshes, with no correction. The electrons' responses are plain r²SCAN's. The spectrum is our DFT code's, of independent electrons on a 2×2×2 mesh, with the empty bands raised by HSE06's shift. Tauc's line is fitted where α is 100,000 to 400,000 per cm. The index is at 1550 nm, from that spectrum alone. The index leaves out the defects' absorption, below the Tauc gap or under 0.25 eV in r²SCAN. A nearly gapless cell's index can be a fifth from the others'. The gap between a cell's HSE06 levels is left out where its gap at Γ in r²SCAN+rVV10 is under 0.25 eV, as such a cell may have a lower state with spin. In plain r²SCAN the mean gap of the cells whose HSE06 gaps are given is 0.44 eV at Γ, but 0.21 eV on the spectrum's mesh, so a gap at Γ can overstate a cell's band gap.", "check_against_measurements": {"summary": "Against measurements on chalcogenide films and glasses, this method's mean error, and its root-mean-square error in a change, were: density 3% low and 4% (32 cases, and 1 with no value); Young's modulus 14% low and 20% (32 cases); index 7% high and 11% (18 cases); dielectric constant κ 4% high and 24% (8 cases, and 2 with no value); Tauc gap 22% low and 29% (27 cases). Over amorphous materials of all sorts, they were 1% high and 2% for 50 bond lengths, and 1% high and 13% for 53 coordination numbers. Between like materials the Tauc gap did no better than predicting no change. There were too few cases to judge dielectric constant κ. No formation energy or thermal conductivity was compared. The check didn't have our DFT code's relaxation, spectra and levels, so the errors with those are untested.", "properties": {"density": {"bar": "met", "least_change_taken_as_resolved": "10%"}, "Young's modulus": {"bar": "missed, with an error in a change of 20%, against a bar of 13% and 44% for predicting no change", "least_change_taken_as_resolved": "22%"}, "refractive index": {"bar": "missed, with an error in a change of 11%, against a bar of 3.5% and 22% for predicting no change", "least_change_taken_as_resolved": "13%"}, "mean bond length": {"bar": "missed, with an error in a change of 2.7% among films, against a bar of 2% and 22% for predicting no change", "least_change_taken_as_resolved": "4%"}, "mean coordination number": {"bar": "missed, with an error in a change of 13% (15% among films), against a bar of 10% and 69% for predicting no change", "least_change_taken_as_resolved": "17%"}}, "failed": {"Tauc gap, between like materials": "an error in a change of 29%, against a bar of 9% and 24% for predicting no change"}}, "density_g_per_cm3": {"mean": 5.632, "standard_error": 0.043, "cells": 6}, "youngs_modulus_gpa": null, "refractive_index": {"mean": 4.844, "standard_error": 0.159, "cells": 6}, "tauc_gap_ev": {"mean": 0.475, "standard_error": 0.075, "cells": 6}, "mean_coordination": {"mean": 2.933, "standard_error": 0.021, "cells": 6}, "mean_bond_length_angstrom": {"mean": 2.755, "standard_error": 0.009, "cells": 6}, "formation_energy_ev_per_atom": {"mean": 0.053, "standard_error": 0.001, "cells": 6}, "reuss_lower_bound_on_youngs_modulus_gpa": null, "neighbours": {"Ge": {"Ge": {"number": 0.632, "median_distance_angstrom": 2.561}, "Sb": {"number": 0.154, "median_distance_angstrom": 2.706}, "Te": {"number": 2.624, "median_distance_angstrom": 2.747}}, "Sb": {"Ge": {"number": 0.6, "median_distance_angstrom": 2.706}, "Sb": {"number": 0.2, "median_distance_angstrom": 2.896}, "Te": {"number": 2.467, "median_distance_angstrom": 2.892}}, "Te": {"Ge": {"number": 2.007, "median_distance_angstrom": 2.747}, "Sb": {"number": 0.484, "median_distance_angstrom": 2.892}}}, "spectrum": {"note": "Near and below the gap it includes the defect states that so fast a quench leaves. There one cell's transition can dominate, and so coarse a mesh can exaggerate it. Points that those lowest transitions dominate are left out.", "photon_energy_ev": [1.0, 1.5, 2.0, 2.5, 3.0, 3.5], "epsilon_2": [10.07, 15.172, 18.534, 19.767, 19.101, 17.284]}, "each_cells_hse06_gap_between_levels_at_gamma_ev": [0.356, 0.757, 0.497, 0.688, 0.834, null], "hse06_shift_of_the_spectrum_ev": 0.233, "each_cells_refractive_index": [4.678, 5.308, 5.313, 4.694, 4.556, 4.571], "notes_on_the_results": {"why_null": "Values of youngs_modulus_gpa and reuss_lower_bound_on_youngs_modulus_gpa that aren't known to be sound are left out.", "remarks": ["2 of the 6 melts showed Bragg peaks at first, and ended amorphous only when cooled again, faster.", "Cell 1 gave no response to a field. As VASP had left it, its gap in r²SCAN is under 0.25 eV, which is too narrow for a finite field.", "Cell 2 gave no response to a field. As VASP had left it, its Born charges missed their sum rule by over 0.1 e an atom, as a stalled run's can, and it is left out.", "Cell 3 gave no response to a field. As VASP had left it, its gap in r²SCAN is under 0.25 eV, which is too narrow for a finite field.", "Cell 4 gave no response to a field. As VASP had left it, its gap in r²SCAN is under 0.25 eV on the spectrum's finer mesh, which is too narrow for a finite field, and its response is left out.", "HSE06's highest filled and lowest empty levels at Γ may be a defect's.", "HSE06's shift is how much further apart it puts the six levels on each side of the gap, on average, than r²SCAN does.", "Tauc's line is fitted to the cells' mean r²SCAN spectrum of independent electrons, raised by HSE06's shift, where α is 100,000 to 400,000 cm⁻¹.", "The cells that have a spectrum have a mean density of 5.632 g/cm³.", "These cells' mean spectrum absorbs at the index's wavelength (α is about 70,000 cm⁻¹), so that figure is the real part."]}, "run_times": ["melt and quench on a learned NEP in LAMMPS, and an anneal on PET-MAD-S 1.6, 6 runs (100 atoms): 654 to 858 s each on 4 vCPUs (Intel Xeon).", "r²SCAN+rVV10 relaxation in our DFT code, 6 runs (100 atoms): 60 to 149 s each on 8 vCPUs (AMD EPYC).", "r²SCAN optical spectrum and HSE06 levels in our DFT code, 6 runs (100 atoms): 109 to 173 s each on 16 vCPUs (AMD EPYC)."]}